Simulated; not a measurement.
{"reaction": "NbF5(OMe2) → NbF5 + Me2O", "what": "Loss of OMe2 from (dimethyl ether)pentafluoroniobium as a neutral molecule, in the gas", "ligands": {"OMe2": "dimethyl ether"}, "about": "Each species is calculated as one uncharged molecule in vacuum, in its lowest form found, whatever its form in a real solid, liquid or vapour. Molecules are chosen to fill series, and some have never been made.", "series": ["Loss of L from NbF5L as a neutral molecule, in the gas"], "method": {"program": "The DFT code, in Gaussian basis sets, with all electrons and scalar relativity (X2C).", "structures": "Shapes, conformers and spins were searched with the learned potential OrbMol-v2. The lowest few of each spin were then relaxed in PBE0-D3(BJ), which also gave the harmonic vibrations. That used x2c-TZVPPall on C and H, and the energies' basis on other atoms.", "energies": "Single points on those structures, each with a search for lower electronic states, in x2c-TZVPPall (quadruple zeta from K on) with added diffuse functions, and with no counterpoise correction. Open shells are unrestricted, and so is a singlet where that lowers it. Each species has the spin that is lowest in ωB97M-V, which is the main method. ωB97M(2) is a double hybrid.", "CCSD(T)": "On restricted Hartree–Fock orbitals, in x2c-TZVPPall, plus MP2's change on going to x2c-QZVPPall with added diffuse functions. Hf to Hg instead have cc-pwCVTZ-PP and cc-pwCVQZ-PP, with core potentials. The valence is correlated, with any shells just under it, and the rest is frozen. It isn't extrapolated to a complete basis.", "thermal_terms": "An ideal gas at 1 bar, of rigid rotors with PBE0-D3(BJ)'s unscaled harmonic vibrations. The entropy of modes under about 100 cm⁻¹ is damped by Grimme's formula. Only one conformer counts, so entropies and free energies of floppy molecules are rough. All the methods share these terms, and the spin–orbit shift.", "charges_and_bond_orders": "Intrinsic charges and spin populations come from the DFT code's own form of intrinsic atomic orbitals, and bond orders are Wiberg–Mayer indices in similar orbitals.", "spin_orbit_coupling": "Its shift is that of self-consistent two-component PBE0, in a triple-zeta basis with spin–orbit core potentials on heavy atoms. A light degenerate radical has its first-order lowering instead, and a free F, Cl or Br atom has its hydride's shift plus that lowering (an atom's from the DFT code's built-in PBE atom)."}, "check_against_measurements": "This reaction counts as unchecked, as the check had too few cases like it. On 25 measured binding enthalpies of neutral ligands (mostly CO on transition metals, and amines and ethers on group 13), ωB97M-V is off by a mean of 13 kJ/mol (12%), and misses the marks that were set beforehand.", "check_of_the_search": "Of 139 random reactions that were searched again, with 2.5 times the effort and other random starts, 0 of 263 species and 2 of 32 saddles came out over 4 kJ/mol lower. The largest fall in a barrier was 41 kJ/mol (13%). The reaction enthalpies moved by a mean of 0.1 kJ/mol (0.04%). That leaves out 1 whose repeat hadn't ended.", "products_less_reactants": {"enthalpy_at_298_K_kJ_per_mol": {"ωB97M-V": 97.8, "PBE0-D3(BJ)": 84.8, "r²SCAN-D4": 91.6, "ωB97M(2)": 100.0, "CCSD(T)": 104.6}, "agreement": "The 5 values agree on its sign. They span 20 kJ/mol, or 20% of ωB97M-V's.", "its_parts_kJ_per_mol": {"ωB97M-V electronic energy": 105.3, "spin–orbit shift": -0.1, "PBE0-D3(BJ) zero-point energy": -7.1, "heating to 298 K": -0.3}, "PBE0-D3(BJ)_entropy_at_298_K_J_per_mol_K": 151, "ωB97M-V_Gibbs_energy_at_1_bar_kJ_per_mol": {"298 K": 53, "500 K": 22, "700 K": -8}, "D3(BJ)_dispersion's_part_of_PBE0's_value_kJ_per_mol": 13.8}, "the_broken_bond_in_PBE0-D3(BJ)": {"ligand": "OMe2", "distances_Å": {"Nb–O": 2.263}, "bond_order": 0.28, "relaxed_force_constant_N_per_m": 90, "ligand's_intrinsic_charge_e": 0.17, "ligand's_Bader_charge_e": 0.1, "electronic_energy_to_part_the_unrelaxed_fragments_kJ_per_mol": 131, "their_relaxation_afterwards_kJ_per_mol": {"the rest": -34, "the ligand": -4}}, "ceilings_on_the_rate": {"method": "A rough ceiling, as no path was searched: the equilibrium constant, times the rate at which the two products would rejoin if every collision of hard spheres 5 Å across did so, and at most kT/h. A barrier to rejoining, a change of spin or the need to line up makes the real rate lower, perhaps by powers of ten. It's the forward rate alone, in the high-pressure limit, so a small molecule at a reactor's pressure can be far slower, and a surface far faster. The rates aren't checked against measurements, and an error of 10 kJ/mol changes one 8-fold at 300 °C. The methods share their entropies, whose error can be tenfold too, and isn't in the spread.", "200 °C": {"log10_of_the_rate_per_s": {"ωB97M-V": 7.0, "PBE0-D3(BJ)": 8.4, "r²SCAN-D4": 7.6, "ωB97M(2)": 6.7, "CCSD(T)": 6.2}, "spread_across_methods_in_powers_of_ten": 2.2, "in_ωB97M-V": {"set_by": "the products' parting", "ΔH_kJ_per_mol": 95, "log10_of_the_prefactor_of_exp(−ΔH/RT)_per_s": 17.4}}, "300 °C": {"log10_of_the_rate_per_s": {"ωB97M-V": 8.8, "PBE0-D3(BJ)": 10.0, "r²SCAN-D4": 9.4, "ωB97M(2)": 8.6, "CCSD(T)": 8.2}, "spread_across_methods_in_powers_of_ten": 1.8, "in_ωB97M-V": {"set_by": "the products' parting", "ΔH_kJ_per_mol": 93, "log10_of_the_prefactor_of_exp(−ΔH/RT)_per_s": 17.3}}, "400 °C": {"log10_of_the_rate_per_s": {"ωB97M-V": 10.1, "PBE0-D3(BJ)": 11.1, "r²SCAN-D4": 10.5, "ωB97M(2)": 9.9, "CCSD(T)": 9.5}, "spread_across_methods_in_powers_of_ten": 1.5, "in_ωB97M-V": {"set_by": "the products' parting", "ΔH_kJ_per_mol": 92, "log10_of_the_prefactor_of_exp(−ΔH/RT)_per_s": 17.2}}}, "species": [{"species": "NbF5(OMe2)", "name": "(dimethyl ether)pentafluoroniobium", "formula": "C2H6F5NbO", "spin": "singlet", "starts_relaxed": {"by the learned potential": 40, "by DFT, until clearly higher": 1}, "in_PBE0-D3(BJ)": {"bonds_to_the_centre": [{"ligand": "F", "count": 4, "distances_Å": {"Nb–F": 1.872}, "bond_order": 0.78, "relaxed_force_constant_N_per_m": 396, "ligand's_intrinsic_charge_e": -0.48}, {"ligand": "F", "count": 1, "distances_Å": {"Nb–F": 1.833}, "bond_order": 0.87, "relaxed_force_constant_N_per_m": 474, "ligand's_intrinsic_charge_e": -0.42}, {"ligand": "OMe2", "count": 1, "distances_Å": {"Nb–O": 2.263}, "bond_order": 0.28, "relaxed_force_constant_N_per_m": 90, "ligand's_intrinsic_charge_e": 0.17}], "angles_degrees": {"F–Nb–F": [88, 90, 99, 162], "F–Nb–O": [80, 82, 179]}, "centre's_charge_e": {"intrinsic": 2.17, "Bader": 3.15}, "dipole_moment_D": 4.71, "highest_filled_level_eV": -9.37, "orbital_gap_eV": 6.84, "zero_point_energy_kJ_per_mol": 246.6, "entropy_at_298_K_J_per_mol_K": 458, "strongest_harmonic_infrared_bands_[cm⁻¹,km/mol]": [[231, 75], [679, 612], [721, 228], [946, 84], [1111, 79]], "atoms_Å": "Nb 0.000 0.000 0.000; F 0.848 1.584 -0.525; F 0.840 -0.854 -1.434; F 1.140 -0.500 1.346; F -1.189 1.043 1.001; F -1.229 -1.401 0.117; C -0.929 1.307 -2.805; O -1.408 0.593 -1.669; C -2.790 0.819 -1.409; H 0.092 0.986 -2.987; H -0.952 2.381 -2.610; H -1.555 1.064 -3.664; H -2.951 1.858 -1.112; H -3.085 0.154 -0.604; H -3.360 0.590 -2.311"}}, {"species": "NbF5", "name": "niobium pentafluoride", "formula": "F5Nb", "spin": "singlet", "starts_relaxed": {"by the learned potential": 16, "by DFT, until clearly higher": 3}, "in_PBE0-D3(BJ)": {"bonds_to_the_centre": [{"ligand": "F", "count": 2, "distances_Å": {"Nb–F": 1.863}, "bond_order": 0.81, "relaxed_force_constant_N_per_m": 434, "ligand's_intrinsic_charge_e": -0.47}, {"ligand": "F", "count": 3, "distances_Å": {"Nb–F": 1.83}, "bond_order": 0.88, "relaxed_force_constant_N_per_m": 471, "ligand's_intrinsic_charge_e": -0.42}], "angles_degrees": {"F–Nb–F": [90, 120, 180]}, "centre's_charge_e": {"intrinsic": 2.21, "Bader": 3.12}, "dipole_moment_D": 0.01, "highest_filled_level_eV": -12.27, "orbital_gap_eV": 8.92, "zero_point_energy_kJ_per_mol": 29.9, "entropy_at_298_K_J_per_mol_K": 344, "strongest_harmonic_infrared_bands_[cm⁻¹,km/mol]": [[220, 48], [253, 23], [704, 383], [741, 467]], "atoms_Å": "Nb 0.000 0.000 0.000; F -0.650 0.677 1.609; F 0.649 -0.676 -1.610; F -0.356 -1.701 0.572; F 1.631 0.759 0.338; F -1.276 0.943 -0.912"}}, {"species": "Me2O", "name": "dimethyl ether", "formula": "C2H6O", "smiles": "COC", "spin": "singlet"}], "run_times": ["search over shapes, conformers and spins, with the learned potential OrbMol-v2, 3 runs (6 to 15 atoms): 13 to 110 s each on 4 vCPUs (AMD EPYC).", "PBE0-D3(BJ) relaxations and vibrations, in the DFT code (15 atoms): 239 s on 8 vCPUs (AMD EPYC).", "single points in four functionals, with PBE0's charges and bond orders, in the DFT code (15 atoms): 129 s on 8 vCPUs (AMD EPYC).", "PBE0-D3(BJ) relaxations and vibrations, in the DFT code, 2 runs (6 to 9 atoms): 11 to 213 s each on 4 vCPUs (AMD EPYC).", "single points in four functionals, with PBE0's charges and bond orders, in the DFT code, 2 runs (6 to 9 atoms): 22 to 39 s each on 4 vCPUs (AMD EPYC).", "PBE0 single points without and with spin–orbit coupling, in the DFT code, 3 runs (6 to 15 atoms): 4 to 26 s each on 4 vCPUs (AMD EPYC).", "CCSD(T) in a triple-zeta basis, and MP2 in a quadruple-zeta one, in the DFT code (15 atoms): 591 s on 16 vCPUs (AMD EPYC).", "CCSD(T) in a triple-zeta basis, and MP2 in a quadruple-zeta one, in the DFT code, 2 runs (6 to 9 atoms): 9 to 43 s each on 8 vCPUs (AMD EPYC).", "PBE0-D3(BJ) single points of the two unrelaxed fragments, in the DFT code (6 atoms): 11 s on 4 vCPUs (AMD EPYC)."]}